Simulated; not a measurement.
{"formula": "Zn2TeSe", "space_group": "I-42d", "property": "orbital make-up of the electronic states", "method": {"name": "r²SCAN+rVV10, with Löwdin's projections of the states", "program": "our DFT code", "known_error": "In our tests on 61 crystals, our DFT code and VASP agreed within 0.05 eV on a centre and 1 point on a share nine times in ten, but another choice of orbitals often changes a share by 10 to 60% of itself, and typically moves a centre by 0.1 eV, or by 0.3 for an early metal's d and 0.7 for a metal's p."}, "notes": ["Our DFT code projects the states on free atoms' orbitals, made orthogonal by Löwdin's method, and our own script averages over energy, so counts and shares are approximate.", "A shell's centre is the mean energy of the middle 80% of its filled states, over all its element's atoms, and its marks are the means around their 10% and 90% points. Its count includes its share of the bonds, so a formally empty shell has one too.", "In our tests against measurement (in arXiv:1505.05245 and arXiv:2007.11150), r²SCAN put the d states of Zn and Cd 1.6 to 3.2 eV too high.", "Energies are from the valence-band top, and states are counted down to −17 eV. A shell may have gaps between its marks, so its centre is a mean and needn't be a level. Weight in a distant band can pull a mark far out, and the centre too.", "The shares of the highest filled and the lowest empty state are means over any states that are degenerate with them. Those within 0.3 eV can differ, since a flatter band nearby can outweigh that state.", "These states are calculated without spin–orbit coupling, which would split Se 4p and Te 5p.", "The remaining notes are on the crystal's structure and ground state.", "The gap in r²SCAN+rVV10 is typically 20 to 30% too narrow, by our tests.", "With spin–orbit coupling a gap in r²SCAN+rVV10 is usually too narrow, so it needn't be nearer the real one than the gap without."], "caution": "Some of these results are doubtful; see the notes after them.", "values": {"filled_shells": {"Zn 3d": {"electrons_per_atom": 10.0, "centre_eV": -6.74, "lower_mark_eV": -6.9, "upper_mark_eV": -6.4}, "Te 5s": {"electrons_per_atom": 1.9, "centre_eV": -11.06, "lower_mark_eV": -11.4, "upper_mark_eV": -7.6}, "Te 5p": {"electrons_per_atom": 5.1, "centre_eV": -2.27, "lower_mark_eV": -5.3, "upper_mark_eV": -0.7}, "Se 4p": {"electrons_per_atom": 5.2, "centre_eV": -2.89, "lower_mark_eV": -5.7, "upper_mark_eV": -1.1}}, "shares_within_0.3_eV_of_the_valence_band_top_percent": {"Te 5p": 55, "Se 4p": 36, "Zn 3d": 5, "the rest": 4}, "shares_within_0.3_eV_of_the_conduction_band_bottom_percent": {"Te 5s": 15, "Te 5p": 4, "Se 4p": 3, "the rest": 77}, "shares_of_the_highest_filled_state_percent": {"Te 5p": 59, "Se 4p": 32, "Zn 3d": 5, "the rest": 3}, "shares_of_the_lowest_empty_state_percent": {"Te 5s": 17, "the rest": 83}}, "structure": {"cell": {"a": 5.86, "c": 11.714}, "sites": [["Zn", "8d", 0.2739, 0.25, 0.125], ["Te", "4a", 0, 0, 0], ["Se", "4b", 0, 0, 0.5]], "relaxed_in": "r²SCAN+rVV10", "starting_structure": "a calculated one from the Alexandria database"}, "ground_state": {"method": "r²SCAN+rVV10", "program": "our DFT code", "energy_above_hull_meV_per_atom": 14, "magnetic_order": "none"}, "notes_on_the_results": {"notes": ["At the conduction-band bottom the band is so light that few k-points lie near it, so the shares within 0.3 eV of it may be off by 10 points.", "The rest of the states lies in shells that aren't named, such as most elements' outer s, or in no orbital, as between the atoms. At the conduction-band bottom it is so large that the named shells are a poor description. Most metals' empty p shells aren't projected on, so their neighbours' counts and shares take in part of that weight.", "The remaining notes are on the crystal's structure and ground state.", "Learned potentials relaxed some other structures of this formula and put them higher, and DFT didn't calculate them, so one may still be lower."]}, "run_times": {"this_property": ["Our DFT code, r²SCAN+rVV10 single point with density of states (8 atoms, 5×5×5 k-mesh, 11×11×11 k-mesh for the density of states): 16 s on 16 vCPUs (AMD EPYC)."]}}